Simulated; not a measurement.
{"material": "amorphous Zr₂Al₂O₇", "defect": "N in place of O", "method": "These results are calculated by density functional theory, in the hybrid HSE06 unless a key names another functional. The film is modelled by 6 periodic cells, with no surface, which were chosen from 8 for a low energy and a wide gap. First the learned potential PET-MAD-S 1.6 quenched them from the melt at about 60 K/ps, with springs to keep hot anions from pairing. r²SCAN then aged each by keeping whichever of over 100 local disturbances lowered it, and r²SCAN+rVV10 relaxed it to zero stress. Plain r²SCAN then relaxed its atoms once more. Each site is a random O atom of a cell. The film only relaxes about the defect, and isn't melted or annealed with it, so an impurity that was there during growth may be bonded otherwise. Our plane-wave PAW DFT code relaxed each charge at fixed volume and spin, first in r²SCAN (500 eV) from distorted starts and from the neighbouring charges' structures, and then in HSE06 (450 eV) from the best of those, at Γ. Spin–orbit coupling and zero-point motion are left out. Charged cells have Kumagai and Oba's correction, and vertical levels that of Gake et al., both in our own code, with the film's dielectric constants from perturbation theory in r²SCAN, at Γ in one to three of its cells.", "known_error": "In our tests, mostly on vacancies, H and main-group guests in oxides and nitrides, a site's thermodynamic level in HSE06 moved by 0.05 eV in VASP at the same structures (root mean square), by 0.2 in a cell four times as large, and by 0.2 with 60% more starts, which moved a mean of six sites by 0.1. Most hardly moved, and a few by 1 eV or more. Those starts moved HSE06's vertical levels by 0.4 eV, and formation energies in both HSE06 and r²SCAN by 0.2, apart from two sites in Si₃N₄. Where we compared them, HSE06's gaps of such cells lay from about 1.5 eV under measured ones (SiO₂ and AlN) to about 1 over (Nb₂O₅), so whether a level near an edge is in a real film's gap isn't settled.", "check_against_measurements": "In HSE06, eleven vertical levels in amorphous oxides were 0.9 eV from measured absorption, photoemission and detrapping energies (root mean square), which misses our bar of 0.6, though an absorption also has the attraction that these leave out. The error in a change was 1.2 eV, against 2.1 for predicting none. HSE06's thermodynamic levels in two silicate glasses failed against redox potentials in melts: under 80% of pairs were in order, and changes were worse than predicting none. A melt compensates each charge and these cells don't, and the errors follow the defect's charge, by about 1 eV for each unit.", "definitions": "A level is the Fermi level at which two relaxed charges are equal in energy, whatever barrier lies between them. A vertical level keeps the atoms of its first charge, and has no attraction between electron and hole. Each method's edges are its own highest filled and lowest empty levels of the same cell with nothing added. They can be tail states, and they and the film's own traps can lie on the miscoordinated atoms that a fast quench leaves. U is the level at which a charge gains an electron less that at which it loses one. It is given only at sites where every carrier is on or beside the defect, so its mean needn't be the difference of the mean levels. A carrier counts as spread if under about half of it lies in a sphere of 15 atoms' volume. So small a cell can't hold a shallow, hydrogen-like state. A state with no unpaired electron is spin-restricted. Each method has its own state of each charge, which is the lowest that it found, except that one with a spread carrier has to be 0.7 eV lower to count, and one with a carrier trapped elsewhere 0.5 eV. Charges that weren't tried can be lower, as the film itself can trap further carriers. A bond is any contact within 0.45 Å of the covalent radii's sum that no third atom bridges at over 80°. Formation energies have the Fermi level at the method's own valence edge, and exchange atoms with N₂ molecules and O₂ molecules. They leave out what the glass itself gained, where undoing the defect shows a gain. An atom's spin or share is that in its Voronoi cell.", "charges_tried": ["+1", "0", "−1"], "site": "4 of 6", "place_angstrom": [10.26, 11.22, 3.91], "bonds_of_the_O_that_was_there_in_r2scan": "Al at 1.88, Zr at 2.00, Zr at 2.08 Å", "the_host_cells_atoms_by_number_of_bonds_in_r2scan": {"Al": {"4": 10, "5": 8, "6": 2}, "O": {"2": 2, "3": 54, "4": 13, "5": 1}, "Zr": {"5": 1, "6": 8, "7": 10, "8": 1}}, "structure_before_relaxing_made_from_the_r2scan_host": {"lattice_angstrom": [[10.825, 0.363, -0.146], [0.36, 10.8, 0.11], [-0.147, 0.114, 10.931]], "positions_angstrom": {"Al1": [8.62, 1.6, 8.9], "Al2": [7.58, 10.21, 0.3], "Al3": [9.9, 3.07, 6.56], "Al4": [7.28, 7.01, 9.49], "Al5": [2.55, 7.29, 1.94], "Al6": [4.23, 2.61, 1.33], "Al7": [7.4, 5.77, 1.21], "Al8": [0.47, 0.32, 7.69], "Al9": [0.63, 0.97, 4.49], "Al10": [3.41, 1.1, 4.15], "Al11": [5.43, 6.5, 3.53], "Al12": [4.3, 4.5, 7.26], "Al13": [2.96, 9.18, 3.81], "Al14": [6.0, 3.12, 3.83], "Al15": [-0.04, 1.85, 0.77], "Al16": [7.26, 8.46, 2.86], "Al17": [5.66, 9.37, 5.38], "Al18": [8.4, 4.58, 8.65], "Al19": [2.14, 2.72, 6.81], "Al20": [8.94, 8.15, 7.1], "O21": [10.21, 2.54, 4.97], "O22": [6.53, 9.32, 1.5], "O23": [3.67, 8.76, 9.24], "O24": [0.43, 10.71, 1.55], "O25": [4.21, 10.71, 0.08], "O26": [4.81, 0.51, 8.17], "O27": [4.79, 2.16, 4.75], "O28": [2.15, 1.82, 5.27], "O29": [8.53, 4.0, 7.0], "O30": [3.69, 6.69, 3.3], "O31": [4.61, 6.11, 6.29], "O32": [0.76, 6.1, 5.64], "O33": [2.18, 10.78, 3.63], "O34": [6.29, 4.76, 0.22], "O35": [-0.23, 4.74, 3.29], "O36": [3.4, 4.2, 1.33], "O37": [8.05, 9.9, 3.7], "O38": [4.32, 10.17, 4.61], "O39": [8.63, 4.89, 4.64], "O40": [4.17, 5.38, 8.77], "O41": [3.5, 7.03, 0.4], "O42": [6.34, 9.62, 10.0], "O43": [1.32, 6.0, 1.52], "O44": [7.97, 8.26, 8.53], "O45": [9.11, 2.29, 1.45], "O46": [7.23, 1.41, 7.67], "O47": [8.36, 7.0, 5.92], "O48": [5.66, 8.69, 7.03], "O49": [9.15, 9.68, 1.04], "O50": [2.59, 8.17, 5.22], "O51": [3.8, 2.76, 7.63], "O52": [1.46, 5.86, 9.66], "O53": [1.82, 1.6, 0.18], "O54": [6.36, 6.85, 2.08], "O55": [3.65, 8.99, 2.11], "O56": [10.57, 7.65, 7.48], "O57": [10.7, 8.15, 10.39], "O58": [1.82, 1.35, 8.07], "O59": [0.53, 3.49, 7.22], "O60": [8.59, 10.71, 9.57], "O61": [8.31, 6.47, 10.85], "O62": [1.35, 8.34, 2.83], "O63": [5.57, 7.18, 9.95], "O64": [4.28, 2.88, 10.47], "O65": [8.04, 4.44, 2.07], "O66": [5.87, 3.84, 6.74], "O67": [10.41, 8.63, 4.76], "O68": [6.79, 1.08, 0.3], "O69": [8.05, 3.19, 9.64], "O70": [8.78, 9.86, 6.69], "O71": [3.44, 1.49, 2.39], "O72": [2.33, 7.25, 7.62], "O73": [7.53, 2.31, 4.31], "O74": [1.0, 10.54, 6.13], "O75": [5.95, 4.93, 4.22], "O76": [0.12, 3.72, 0.63], "O77": [2.59, 4.58, 6.71], "O78": [10.08, 1.5, 10.01], "O79": [9.78, 1.59, 7.48], "O80": [2.48, 4.45, 4.0], "O81": [8.9, 7.62, 2.83], "O82": [6.11, 8.03, 4.27], "O83": [0.55, 2.24, 2.78], "O84": [1.88, 9.37, 0.04], "O85": [9.94, 5.39, 8.88], "O86": [7.17, 5.76, 8.25], "O87": [0.75, 9.53, 8.53], "O88": [5.77, 2.88, 2.13], "O89": [6.55, 10.82, 5.9], "Zr90": [4.49, 7.41, 8.03], "Zr91": [0.79, 5.48, 7.75], "Zr92": [1.76, 7.99, 9.61], "Zr93": [8.18, 0.37, 4.97], "Zr94": [7.35, 2.85, 0.66], "Zr95": [2.52, 10.81, 1.46], "Zr96": [4.41, 5.19, -0.19], "Zr97": [9.41, 3.4, 3.21], "Zr98": [10.46, 10.26, 10.58], "Zr99": [5.48, 1.82, 6.74], "Zr100": [9.79, 6.57, 4.32], "Zr101": [1.53, 4.06, 2.33], "Zr102": [7.21, 5.27, 6.0], "Zr103": [2.76, 5.99, 5.14], "Zr104": [10.26, 9.55, 2.82], "Zr105": [10.56, 6.12, 10.76], "Zr106": [4.77, 8.91, 11.19], "Zr107": [3.39, 1.39, 9.45], "Zr108": [0.95, 8.51, 6.37], "Zr109": [7.04, 10.16, 8.16], "N110": [10.26, 11.22, 3.91]}}, "gap_in_hse06_ev": 5.17, "gap_in_r2scan_ev": 4.0, "levels": [{"charges": "+1/0", "above_valence_edge_in_hse06_ev": 2.32, "below_conduction_edge_in_hse06_ev": 2.85, "above_valence_edge_in_r2scan_ev": 1.38}, {"charges": "0/−1", "above_valence_edge_in_hse06_ev": 1.62, "below_conduction_edge_in_hse06_ev": 3.56, "above_valence_edge_in_r2scan_ev": 0.83}, {"charges": "+1/−1", "above_valence_edge_in_hse06_ev": 1.97, "below_conduction_edge_in_hse06_ev": 3.2, "above_valence_edge_in_r2scan_ev": 1.1}], "vertical_levels": [{"from_charge": "0", "to_charge": "+1", "above_valence_edge_in_hse06_ev": -0.18, "below_conduction_edge_in_hse06_ev": 5.35, "notes_on_hse06": ["Here it lies within the valence band."]}, {"from_charge": "0", "to_charge": "−1", "above_valence_edge_in_hse06_ev": 3.27, "below_conduction_edge_in_hse06_ev": 1.9}, {"from_charge": "−1", "to_charge": "0", "above_valence_edge_in_hse06_ev": 0.29, "below_conduction_edge_in_hse06_ev": 4.88}], "u_by_charge_in_hse06_ev": {"0": -0.71}, "gained_by_the_glass_itself_in_r2scan_ev": 0.07, "states_in_hse06": [{"charge": "+1", "unpaired_electrons": 0, "carriers": "on or beside the defect", "lowest_of_the_charges_tried_at_fermi_levels": "below 1.97 eV", "formation_energy_in_hse06_ev": 3.2, "formation_energy_in_r2scan_ev": 4.13, "correction_included_in_hse06_ev": 0.14, "bonds_of_the_added_N": "O at 1.46, Al at 1.93, Zr at 2.05, Zr at 2.18 Å", "new_bonds_between_anions": ["O74–N110 at 1.46 Å"], "other_minima": [{"uncorrected_energy_over_this_in_hse06_ev": 0.34, "unpaired_electrons": 0}, {"uncorrected_energy_over_this_in_hse06_ev": 0.51, "unpaired_electrons": 0}], "unpaired_electrons_tried_in_either_method": [0, 2], "starts": {"HSE06": 3, "r²SCAN": 17}, "largest_force_ev_per_angstrom": 0.021, "relaxed_positions_of_atoms_that_moved_over_0.15_angstrom": {"Al4": [7.27, 6.84, 9.61], "Al7": [7.54, 5.95, 1.47], "Al8": [0.39, 0.57, 8.4], "Al9": [0.78, 1.33, 4.22], "Al15": [0.07, 1.95, 0.71], "Al16": [7.3, 8.59, 2.99], "Al20": [8.83, 7.98, 7.25], "O21": [10.43, 2.83, 4.88], "O30": [3.6, 6.84, 3.41], "O34": [6.56, 4.77, -0.02], "O37": [8.24, 9.87, 3.76], "O44": [7.89, 8.17, 8.67], "O45": [9.22, 2.4, 1.32], "O46": [7.31, 1.29, 7.51], "O50": [2.38, 8.27, 5.22], "O52": [1.38, 6.0, 9.62], "O54": [5.84, 6.47, 1.76], "O61": [8.4, 6.53, 10.97], "O62": [1.38, 8.47, 2.72], "O67": [10.33, 8.47, 4.51], "O68": [6.86, 1.09, 0.45], "O69": [8.14, 3.08, 9.58], "O70": [8.67, 9.66, 6.78], "O74": [0.02, 10.45, 5.68], "O76": [0.23, 3.8, 0.56], "O78": [10.3, 1.39, 9.78], "O80": [2.38, 4.59, 4.02], "O81": [8.34, 7.15, 2.76], "O84": [1.77, 9.58, -0.17], "O87": [0.85, 9.63, 8.19], "Zr92": [1.72, 8.11, 9.47], "Zr93": [8.27, 0.31, 5.18], "Zr96": [4.66, 5.31, -0.04], "Zr98": [10.34, 10.21, 10.68], "Zr101": [1.57, 4.21, 2.28], "Zr104": [10.36, 9.69, 2.83], "Zr108": [0.72, 8.48, 6.31], "N110": [10.51, 11.24, 4.18]}}, {"charge": "0", "unpaired_electrons": 1, "carriers": "on or beside the defect", "formation_energy_in_hse06_ev": 5.52, "formation_energy_in_r2scan_ev": 5.51, "bonds_of_the_added_N": "Al at 1.92, Zr at 2.06, Zr at 2.15 Å", "atoms_with_most_spin": [{"atom": "N110", "spin": 0.82}], "other_minima": [{"uncorrected_energy_over_this_in_hse06_ev": 0.07, "unpaired_electrons": 1}], "unpaired_electrons_tried_in_either_method": [1], "starts": {"HSE06": 2, "r²SCAN": 19}, "largest_force_ev_per_angstrom": 0.042, "relaxed_positions_of_atoms_that_moved_over_0.15_angstrom": {"O21": [10.33, 2.67, 4.96]}}, {"charge": "−1", "unpaired_electrons": 0, "lowest_of_the_charges_tried_at_fermi_levels": "above 1.97 eV", "formation_energy_in_hse06_ev": 7.14, "formation_energy_in_r2scan_ev": 6.33, "correction_included_in_hse06_ev": 0.06, "bonds_of_the_added_N": "Al at 1.91, Zr at 1.96, Zr at 2.04, Zr at 2.68 Å", "unpaired_electrons_tried_in_either_method": [0], "starts": {"HSE06": 2, "r²SCAN": 9}, "largest_force_ev_per_angstrom": 0.016, "relaxed_positions_of_atoms_that_moved_over_0.15_angstrom": {"Al7": [7.52, 5.86, 1.45], "Al9": [0.68, 0.96, 4.67], "Al11": [5.32, 6.47, 3.43], "Al15": [0.05, 1.94, 0.67], "O21": [10.52, 2.82, 4.97], "O22": [6.59, 9.15, 1.47], "O34": [6.53, 4.74, 0.06], "O45": [9.21, 2.38, 1.32], "O54": [5.84, 6.45, 1.76], "O59": [0.54, 3.48, 7.4], "O62": [1.42, 8.54, 2.78], "O67": [10.39, 8.55, 4.56], "O68": [6.86, 1.05, 0.5], "O76": [0.24, 3.8, 0.49], "O78": [10.18, 1.49, 9.88], "O81": [8.32, 7.1, 2.75], "O83": [0.61, 2.38, 2.58], "Zr96": [4.67, 5.32, -0.02], "Zr104": [10.33, 9.9, 2.85], "N110": [10.18, 11.5, 3.97]}}]}